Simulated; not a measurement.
{"formula": "Ba2In", "space_group": "I4/mmm", "property": "magnetic moments under pressure", "method": {"name": "r²SCAN, from cells of slightly less and more volume with the shape and atoms relaxed, at 0 K", "program": "dft", "known_error": "In our tests of r²SCAN on three strongly magnetic metals, the net moment's fall with pressure was within 12% of the measured one in two of them, but three times too small in YFe₂, and in 29 crystals whose d ln m/d ln V was 1 or more, another meta-GGA found no magnetic order in half, and typically differed by a factor of two in the rest."}, "caution": "The crystal's structure or ground state is in some doubt; see the notes after the results.", "values": {"log_moment_slope_with_log_volume": 1.95, "hydrostatic_bulk_modulus_GPa": null}, "structure": {"cell": {"a": 4.311, "c": 15.74}, "sites": [["Ba", "4e", 0, 0, 0.3733], ["In", "2a", 0, 0, 0]], "relaxed_in": "r²SCAN", "starting_structure": "a calculated one from the Alexandria database"}, "ground_state": {"method": "r²SCAN", "program": "dft", "energy_above_hull_meV_per_atom": 25, "magnetic_order": "antiferromagnetic"}, "notes_on_the_results": {"notes": ["With 2% less and more volume (steps of 0.02 in ln V), and the shape and atoms relaxed, in the same magnetic order, the pressure changes by +0.28 and −0.27 GPa, which is a bulk modulus of 13.8 GPa. Each 1% of volume changes a by 0.20% and c by 0.60%. Since layers, chains and molecules are too easily squeezed without dispersion forces, that modulus can't be trusted, and nor can a slope per GPa, so neither counts as a result.", "The integral of the spin density's size, which is 0.31 μB per atom, changes by −4.25% when squeezed and by +3.55% when stretched, so d ln m/d ln V is 1.95.", "The remaining notes are on the crystal's structure and ground state.", "Another structure of this formula, one from the Materials Project in space group Pnma, lies 15 meV per atom below the crystal.", "Only some starts reach its moments, and DFT often gives such a metal moments that the real one lacks, so this one's may not be real."]}, "run_times": {"this_property": ["r²SCAN relaxation in a fixed cell, 6 runs (6 atoms, 288 k-points, spin-polarised): from 15 s (1 step) to 23 s (3 steps) on 16 vCPUs (AMD EPYC), summing to 1.8 min."]}}